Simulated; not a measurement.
{"series": "TaBr*, on the clean faces of conductors", "what_changes": "the face", "about": "These values are gathered from the members' own records, and the series may have further members that aren't given here. A pair of members is compared in the methods that have both. The methods disagree on it if two put it in opposite orders, each by more than any stated margin, and it's otherwise too close to tell if one is within that margin. Signs are counted likewise. A percentage is null where the mean size is within the margin. Agreement between methods doesn't show that they're right.", "quantities": [{"quantity": "the energy of Ta(solid) + HBr(g) → TaBr* + 0.5 H2(g), in eV", "methods_and_checks": ["Plane-wave PAW DFT. rev-vdW-DF2 made the structures and vibrations, from starts that learned potentials proposed, and r²SCAN+rVV10, optB88-vdW and RPBE are single points on those structures. optB88-vdW is close kin to rev-vdW-DF2, so their agreement shows little, and RPBE has no dispersion, so it binds large fragments too weakly. A star marks what is adsorbed. Each fragment is alone in its cell on a clean face, where a film that grows is crowded and rough. Energies are electronic, with no zero-point energy unless they say so. Against 9 binding energies of H, O and small molecules on Ru, Rh and Ir, derived from measurements, the mean absolute error was 0.33 eV (29% of the mean size) in rev-vdW-DF2, 0.49 (43%) in r²SCAN+rVV10, 0.33 (29%) in optB88-vdW and 0.29 (25%) in RPBE. In rev-vdW-DF2, all of them were too strong. RPBE's error is mostly that of NH₃ and two alkanes, which it binds too weakly or not at all. In rev-vdW-DF2, 7 differences between them of over 0.2 eV (0.61 on average) were 25% off, and 100% had the right sign. So rev-vdW-DF2 missed our pass mark (0.2 eV and 25%, with differences under 50% off and 85% right in sign). Trends between faces are barely tested. No measured case had a halogen, a precursor or a large ligand, or was on Mo or a compound. In all 26 whole reactions that were checked against tabulated enthalpies (of metal halides, carbonyls and RuO₄), all four methods put the way from the gaseous precursor to the film too far uphill, by a mean 1.6 to 1.9 eV a molecule (47% to 57% of the mean size). Their spread doesn't show this error, and how it's shared among the steps is unknown."], "members": [{"member": "Al₃Ta(110)", "rev-vdW-DF2": -0.24, "r²SCAN+rVV10": -0.33, "optB88-vdW": -0.37, "RPBE": -0.25}, {"member": "TaSi₂(10-12)", "rev-vdW-DF2": -1.74, "r²SCAN+rVV10": -1.97, "optB88-vdW": -1.77, "RPBE": -1.67}, {"member": "ε-TaN(10-11)", "rev-vdW-DF2": -1.42, "r²SCAN+rVV10": -1.5, "optB88-vdW": -1.54, "RPBE": -1.13}], "agreement": {"margin": 0.05, "all methods but RPBE": {"on_each_member's_sign": {"agree": 3, "disagree": 0}, "on_each_pair's_order": {"agree": 3, "disagree": 0}}, "all methods": {"on_each_member's_sign": {"agree": 3, "disagree": 0}, "on_each_pair's_order": {"agree": 3, "disagree": 0}}, "r²SCAN+rVV10 against rev-vdW-DF2": {"on_each_member's_sign": {"agree": 3, "disagree": 0}, "on_each_pair's_order": {"agree": 3, "disagree": 0}, "mean_difference": -0.133, "mean_absolute_difference_as_percent_of_the_mean_size": 11.8, "mean_absolute_difference_in_changes_between_members_as_percent_of_their_mean_size": 10.0}, "optB88-vdW against rev-vdW-DF2": {"on_each_member's_sign": {"agree": 3, "disagree": 0}, "on_each_pair's_order": {"agree": 3, "disagree": 0}, "mean_difference": -0.0933, "mean_absolute_difference_as_percent_of_the_mean_size": 8.2, "mean_absolute_difference_in_changes_between_members_as_percent_of_their_mean_size": 6.7}, "RPBE against rev-vdW-DF2": {"on_each_member's_sign": {"agree": 3, "disagree": 0}, "on_each_pair's_order": {"agree": 3, "disagree": 0}, "mean_difference": 0.117, "mean_absolute_difference_as_percent_of_the_mean_size": 10.9, "mean_absolute_difference_in_changes_between_members_as_percent_of_their_mean_size": 20.0}}}]}